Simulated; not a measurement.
{"formula": "Hf3TiC2As2", "space_group": "P3m1", "property": "plasma frequency and Fermi velocity", "method": {"name": "r²SCAN", "program": "The DFT code and BoltzTraP2 26.3.1", "known_error": "In our tests on 28 metals, its plasma frequencies missed the measured ones by 13% in the median and were mostly too high, most of all in the magnets Fe and FeSn, at 1.7 and 2.6 times the measured."}, "notes": ["BoltzTraP2 interpolated the bands from 220 irreducible k-points. The sums over the Fermi surface are at 300 K, without spin–orbit coupling. The plasma frequency is Drude's, unscreened. All electrons are taken to have one mean free path λ, which isn't calculated. Correlations that make electrons heavier are left out."], "values": {"plasma_frequency_eV": 4.23, "rms_fermi_velocity_1e5_m_per_s": 4.37, "resistivity_times_mean_free_path_1e-16_ohm_m2": 12.7, "lowest_plasma_frequency_eV": 2.25, "highest_plasma_frequency_eV": 4.93, "resistivity_times_mean_free_path_along_best_axis_1e-16_ohm_m2": 9.48, "resistivity_times_mean_free_path_along_worst_axis_1e-16_ohm_m2": 40.6}, "structure": {"cell": {"a": 3.401, "c": 12.158}, "sites": [["Hf", "1a", 0, 0, 0], ["Hf", "1a", 0, 0, 0.3072], ["Hf", "1b", "1/3", "2/3", 0.5118], ["Ti", "1b", "1/3", "2/3", 0.8064], ["C", "1c", "2/3", "1/3", 0.4094], ["C", "1c", "2/3", "1/3", 0.9006], ["As", "1a", 0, 0, 0.6667], ["As", "1b", "1/3", "2/3", 0.1538]], "relaxed_in": "r²SCAN", "starting_structure": "a calculated one from the Open Quantum Materials Database"}, "ground_state": {"method": "r²SCAN", "program": "dft", "energy_above_hull_meV_per_atom": 39, "magnetic_order": "none"}, "notes_on_the_results": {"notes": ["The plasma frequency is 4.93 eV in the ab plane and 2.25 along c, with a root mean square of 4.23. On their own k-mesh, these sums have 0.54 states per eV and atom at the Fermi level.", "The resistivity times λ is 9.48 × 10⁻¹⁶ Ω m² in the ab plane and 40.6 along c, with a harmonic mean of 12.7."]}, "run_times": {"this_property": ["r²SCAN single point with band energies (8 atoms, 450 k-points, bands at 88 k-points): 24 s on 4 vCPUs (AMD EPYC).", "r²SCAN single point with band energies, 2 runs (8 atoms, 450 k-points): 14 s (bands at 220 k-points) and 19 s (bands at 320 k-points) on 16 vCPUs (AMD EPYC).", "BoltzTraP2, band interpolation and Boltzmann transport, 2 runs (8 atoms, 6 bands): 5 s (88 irreducible k-points) and 5 s (220 irreducible k-points) on 4 vCPUs (AMD EPYC).", "Together these used 11 vCPU-minutes."]}}